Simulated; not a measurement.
{"material": "amorphous SiO₂/largely crystalline HfO₂ with an oxide layer of 50% Sn and 50% Te", "family": "dipole layers between amorphous silica and largely crystalline hafnia", "design": {"dopant": "Sn", "codopant": "Te", "share": 50}, "added_cations_1e14_per_cm2": {"Sn": 3.63, "Te": 3.63}, "method": "Learned potentials made this structure. NEP89 quenched the two films, and PET-MAD relaxed them, and then, with every mass set to 25 u, melted the middle of the stack at 5000 K, held it at 3200 K for 4.5 ps, cooled it to 1400 K in 9 ps and then to 100 K, and relaxed it. r²SCAN at 500 eV (PAW, Γ point, dipole correction) then relaxed it for up to 12 steps, towards 0.12 eV/Å. Atoms tagged 0 stayed where the potentials put them, and those tagged 2 moved as one body. The undoped stacks' and crystalline oxides' values were calculated beforehand in the DFT code, with the same PAW files. A threshold shift is the vacuum step of a blank, which is the same stack with a layer of HfO₂, less this stack's.", "check_against_measurements": "This method missed its check: for six elements, differences between mean shifts were 0.32 V off, where 0.25 was allowed and predicting no change gives 0.44. That supports a large change's direction, and not its size. The other quantities are unchecked. No measured shift was compared for Sn. No measured shift was compared for Te.", "limits": "There is no silicon channel, gate metal or fixed charge, and the layer was put at the interface by hand. The potentials have no explicit long-range electrostatics. PET-MAD's energies favour large dipoles more than r²SCAN's do, so it probably exaggerates differences between layers. The slab's free faces can set its gap. The melt's height is fixed by an assumed volume for each oxide, which the added thickness mostly repeats.", "note": "This is one small glass. Its step scatters from glass to glass by 0.6 to 1.2 V, depending on the layer, so only the mean of many is a prediction. A state's shares are as the DFT code divides it among the atoms, and another division would give other shares.", "zero_of_the_shifts": "The blank only adds HfO₂ to HfO₂, which should shift nothing, yet its vacuum step lies 0.26 ± 0.05 V from that of the stack with no layer, for an unknown cause. So the zero of these shifts is unsure by about that much, and those from the blank were mostly more negative than the measured ones.", "threshold_shift_of_all_cells_V": {"mean": -0.39, "standard_error": 0.078, "cells": 126, "mean_from_the_stack_with_no_layer": -0.134}, "r2SCAN": {"vacuum_step_hafnia_less_silica_eV": -2.638, "slab_gap_eV": 1.552, "highest_filled_state_shares": {"O": 0.67, "Si": 0.05, "Hf": 0.0, "Te": 0.28, "Sn": 0.0}, "lowest_empty_state_shares": {"O": 0.56, "Si": 0.0, "Hf": 0.08, "Te": 0.02, "Sn": 0.34}, "threshold_shift_V": 1.012, "largest_force_left_eV_per_angstrom": 0.102, "dopants": {"Sn": {"effective_coordination_number": 4.59, "oxygen_bond_angstrom": 2.017, "share_of_its_oxygens_on_Si": 0.13, "share_of_its_oxygens_on_Hf": 0.53}, "Te": {"effective_coordination_number": 3.78, "oxygen_bond_angstrom": 1.956, "share_of_its_oxygens_on_Si": 0.53, "share_of_its_oxygens_on_Hf": 0.33}}, "Si_O_Si_bridges": 42, "oxygens_on_one_Si": 12, "O_O_bonds": 0}, "structure_from_the_learned_potentials": {"cell_angstrom": [10.5, 10.5, 30.0], "elements": "O O O Si O Si Si Si O O O O O O Si O Si Si O O O O O O Si O Si O O Si Si Si O Si O O O Si Si O O O O O O O O Si O O O Si O Si O O O O O O Si O Si O Si O Si O Si O Si O O O O O O O Hf O O O O O O Hf Hf Hf O Hf O Hf O O Hf O O O O O O O O O O Hf O O Hf O O O O Hf O Hf Hf O O O O Hf O Hf O O Hf O O O Hf Hf O O Hf Hf Hf Hf O Hf Hf O O Hf O O O O O O Te O O Te O O O Te Sn O O O Sn Sn O O Sn Te", "tags": "101000111111111001111000110001010101111100111011101011100000001001110000112112112122122211111222121211211222112211112222212112211111212222212221111111111111111111111111", "positions_angstrom": [[5.581, 7.85, 11.513], [4.009, 0.845, 5.865], [1.414, 1.526, 12.089], [4.506, 9.771, 5.98], [3.148, 3.468, 6.332], [2.521, 4.906, 6.929], [3.183, 4.932, 9.85], [9.183, 2.956, 9.36], [4.957, 10.27, 12.452], [9.698, 5.864, 10.664], [9.492, 2.326, 12.57], [10.058, 9.277, 12.438], [1.816, 5.588, 10.302], [8.356, 7.324, 12.312], [5.371, 2.932, 12.26], [4.399, 2.02, 8.225], [7.486, 9.611, 6.171], [4.051, 2.122, 9.842], [2.566, 9.636, 16.304], [3.43, 0.815, 10.582], [7.424, 9.741, 12.014], [7.993, 0.663, 6.03], [10.472, 0.589, 6.414], [8.596, 8.468, 5.757], [5.902, 9.455, 11.48], [7.04, 5.869, 10.531], [9.773, 7.464, 6.313], [3.448, 8.718, 5.269], [9.188, 4.302, 8.442], [3.86, 9.491, 17.256], [3.411, 1.947, 6.927], [8.312, 5.926, 11.513], [0.634, 7.739, 5.423], [0.404, 2.685, 11.778], [2.069, 1.305, 7.586], [6.839, 2.472, 12.789], [0.885, 6.921, 12.483], [8.691, 8.81, 11.73], [0.669, 6.475, 10.89], [8.039, 3.055, 10.492], [2.666, 6.396, 6.221], [0.243, 10.16, 8.81], [8.89, 8.766, 10.102], [3.02, 3.356, 10.105], [0.785, 4.199, 12.249], [9.349, 5.873, 6.24], [5.84, 9.861, 9.896], [0.992, 8.591, 12.796], [0.804, 7.899, 10.137], [8.902, 1.745, 8.308], [1.216, 8.626, 14.391], [9.834, 4.478, 6.954], [4.431, 5.676, 10.527], [8.158, 3.096, 12.118], [0.07, 2.757, 10.172], [1.863, 9.152, 7.109], [10.144, 7.732, 7.89], [6.03, 9.548, 5.398], [9.42, 3.087, 6.148], [0.948, 4.583, 7.102], [9.185, 1.55, 6.708], [3.348, 5.159, 8.286], [5.659, 6.699, 10.38], [7.209, 9.273, 7.734], [2.166, 7.961, 5.994], [4.083, 2.351, 13.009], [10.242, 8.673, 9.208], [8.289, 4.677, 12.547], [1.078, 0.036, 7.47], [4.611, 9.432, 7.577], [5.838, 8.989, 8.532], [5.655, 7.423, 8.92], [0.054, 0.866, 17.353], [4.681, 0.369, 17.281], [1.764, 4.307, 24.679], [5.901, 9.542, 19.3], [8.482, 7.736, 20.683], [4.203, 0.798, 24.729], [10.022, 0.866, 19.322], [8.624, 2.608, 18.872], [1.799, 2.561, 22.722], [5.189, 6.122, 15.072], [1.763, 0.807, 24.675], [7.016, 7.802, 24.68], [0.707, 0.75, 21.055], [5.641, 4.302, 23.206], [0.392, 4.304, 23.204], [8.309, 6.05, 24.304], [0.717, 4.304, 21.114], [7.377, 2.536, 20.631], [3.585, 6.029, 19.093], [2.096, 5.981, 20.593], [5.977, 7.725, 21.1], [4.206, 4.3, 24.73], [5.64, 0.8, 23.207], [9.453, 0.803, 24.731], [3.165, 7.825, 20.862], [1.801, 9.552, 22.721], [5.957, 0.891, 21.051], [9.456, 4.302, 24.729], [0.741, 9.56, 19.105], [3.574, 2.586, 19.069], [9.772, 2.555, 22.914], [8.187, 2.005, 15.994], [0.592, 7.856, 20.976], [8.307, 9.55, 24.305], [9.777, 9.555, 22.916], [4.524, 2.55, 22.916], [7.324, 9.612, 20.639], [8.629, 5.709, 18.774], [7.051, 6.053, 22.72], [9.775, 6.053, 22.91], [0.375, 0.632, 14.859], [4.63, 4.295, 19.292], [5.272, 4.53, 12.799], [10.038, 4.272, 19.379], [8.306, 2.552, 24.306], [4.525, 9.549, 22.913], [7.052, 9.547, 22.722], [7.015, 4.304, 24.676], [1.765, 7.801, 24.673], [4.729, 0.836, 19.276], [1.802, 6.049, 22.717], [6.123, 6.361, 16.809], [0.786, 5.895, 19.106], [4.526, 6.05, 22.913], [0.39, 0.806, 23.206], [6.147, 2.372, 18.926], [3.246, 0.737, 20.739], [5.951, 4.315, 20.878], [2.087, 9.572, 20.631], [2.15, 2.551, 20.642], [9.457, 7.8, 24.726], [8.494, 0.87, 20.8], [0.392, 7.801, 23.201], [5.644, 7.8, 23.206], [3.056, 6.049, 24.302], [3.055, 2.552, 24.305], [4.205, 7.799, 24.73], [7.376, 5.987, 20.526], [3.057, 9.549, 24.304], [7.049, 2.551, 22.723], [7.012, 0.801, 24.676], [4.69, 7.794, 19.487], [7.512, 4.788, 16.198], [0.949, 3.352, 14.957], [10.037, 4.062, 17.223], [5.463, 4.327, 17.398], [2.205, 9.248, 11.99], [2.813, 5.559, 13.953], [4.32, 4.57, 14.458], [10.34, 6.274, 15.135], [8.511, 4.281, 20.854], [3.078, 0.52, 12.524], [6.089, 6.326, 18.953], [4.719, 8.072, 17.251], [0.729, 2.567, 19.247], [9.936, 8.008, 19.335], [7.22, 3.106, 17.285], [3.215, 4.29, 20.876], [7.852, 7.304, 16.625], [5.362, 2.643, 10.67], [9.169, 5.793, 16.63], [10.182, 2.293, 15.986], [8.77, 9.61, 19.106], [3.38, 9.445, 18.878], [0.888, 5.07, 13.992], [0.664, 9.641, 15.938]]}, "structure_after_r2SCAN": {"cell_angstrom": [10.5, 10.5, 30.0], "elements": "O O O Si O Si Si Si O O O O O O Si O Si Si O O O O O O Si O Si O O Si Si Si O Si O O O Si Si O O O O O O O O Si O O O Si O Si O O O O O O Si O Si O Si O Si O Si O Si O O O O O O O Hf O O O O O O Hf Hf Hf O Hf O Hf O O Hf O O O O O O O O O O Hf O O Hf O O O O Hf O Hf Hf O O O O Hf O Hf O O Hf O O O Hf Hf O O Hf Hf Hf Hf O Hf Hf O O Hf O O O O O O Te O O Te O O O Te Sn O O O Sn Sn O O Sn Te", "tags": "101000111111111001111000110001010101111100111011101011100000001001110000112112112122122211111222121211211222112211112222212112211111212222212221111111111111111111111111", "positions_angstrom": [[5.635, 7.825, 11.517], [4.009, 0.845, 5.865], [1.468, 1.511, 12.068], [4.506, 9.771, 5.98], [3.148, 3.468, 6.332], [2.521, 4.906, 6.929], [3.242, 4.927, 9.851], [9.207, 2.954, 9.351], [4.991, 10.245, 12.442], [9.767, 5.849, 10.688], [9.565, 2.33, 12.576], [10.115, 9.233, 12.534], [1.905, 5.604, 10.35], [8.419, 7.295, 12.355], [5.445, 2.9, 12.252], [4.399, 2.02, 8.225], [7.486, 9.611, 6.171], [4.087, 2.119, 9.841], [2.939, 9.426, 16.39], [3.475, 0.811, 10.583], [7.468, 9.71, 12.049], [7.993, 0.663, 6.03], [10.472, 0.589, 6.414], [8.596, 8.468, 5.757], [5.954, 9.431, 11.482], [7.12, 5.889, 10.514], [9.773, 7.464, 6.313], [3.448, 8.718, 5.269], [9.188, 4.302, 8.442], [4.254, 9.345, 17.327], [3.411, 1.947, 6.927], [8.372, 5.916, 11.521], [0.634, 7.739, 5.423], [0.464, 2.674, 11.756], [2.069, 1.305, 7.586], [6.908, 2.428, 12.78], [0.966, 6.909, 12.492], [8.747, 8.787, 11.783], [0.731, 6.479, 10.886], [8.08, 3.046, 10.501], [2.666, 6.396, 6.221], [0.243, 10.16, 8.81], [8.947, 8.748, 10.158], [3.065, 3.355, 10.124], [0.872, 4.179, 12.254], [9.349, 5.873, 6.24], [5.876, 9.849, 9.905], [1.082, 8.575, 12.794], [0.848, 7.896, 10.124], [8.902, 1.745, 8.308], [1.444, 8.586, 14.383], [9.834, 4.478, 6.954], [4.521, 5.623, 10.52], [8.222, 3.082, 12.119], [0.102, 2.768, 10.159], [1.863, 9.152, 7.109], [10.144, 7.732, 7.89], [6.03, 9.548, 5.398], [9.42, 3.087, 6.148], [0.948, 4.583, 7.102], [9.185, 1.55, 6.708], [3.348, 5.159, 8.286], [5.717, 6.686, 10.368], [7.209, 9.273, 7.734], [2.166, 7.961, 5.994], [4.153, 2.35, 13.021], [10.263, 8.667, 9.209], [8.331, 4.662, 12.551], [1.078, 0.036, 7.47], [4.611, 9.432, 7.577], [5.838, 8.989, 8.532], [5.655, 7.423, 8.92], [0.467, 0.808, 17.44], [5.069, 0.231, 17.362], [2.282, 4.192, 24.776], [6.359, 9.428, 19.397], [8.984, 7.63, 20.772], [4.72, 0.683, 24.826], [10.483, 0.778, 19.404], [9.079, 2.492, 18.974], [2.317, 2.446, 22.819], [5.438, 5.944, 15.17], [2.28, 0.692, 24.772], [7.533, 7.687, 24.777], [1.202, 0.652, 21.152], [6.158, 4.187, 23.303], [0.91, 4.189, 23.3], [8.826, 5.936, 24.4], [1.201, 4.185, 21.21], [7.857, 2.425, 20.721], [4.03, 5.918, 19.194], [2.566, 5.874, 20.685], [6.476, 7.606, 21.182], [4.723, 4.185, 24.827], [6.158, 0.685, 23.304], [9.971, 0.688, 24.828], [3.656, 7.722, 20.97], [2.319, 9.437, 22.818], [6.442, 0.776, 21.142], [9.974, 4.187, 24.826], [1.187, 9.466, 19.212], [4.043, 2.472, 19.185], [10.289, 2.44, 23.01], [8.618, 1.881, 16.087], [1.079, 7.747, 21.057], [8.824, 9.435, 24.402], [10.294, 9.44, 23.013], [5.041, 2.435, 23.013], [7.798, 9.508, 20.725], [9.09, 5.631, 18.882], [7.568, 5.938, 22.817], [10.292, 5.938, 23.007], [0.862, 0.607, 14.958], [5.089, 4.195, 19.404], [5.38, 4.496, 12.827], [10.501, 4.17, 19.454], [8.823, 2.437, 24.403], [5.043, 9.434, 23.01], [7.569, 9.432, 22.819], [7.533, 4.189, 24.773], [2.282, 7.686, 24.77], [5.18, 0.713, 19.346], [2.319, 5.934, 22.814], [6.441, 6.191, 16.86], [1.244, 5.786, 19.216], [5.043, 5.935, 23.01], [0.907, 0.691, 23.303], [6.611, 2.235, 19.015], [3.734, 0.608, 20.83], [6.437, 4.19, 20.978], [2.56, 9.46, 20.721], [2.623, 2.437, 20.733], [9.974, 7.686, 24.823], [8.98, 0.762, 20.912], [0.91, 7.686, 23.298], [6.161, 7.685, 23.303], [3.574, 5.934, 24.399], [3.573, 2.437, 24.402], [4.723, 7.684, 24.827], [7.851, 5.879, 20.602], [3.574, 9.434, 24.401], [7.566, 2.436, 22.82], [7.53, 0.686, 24.773], [5.157, 7.676, 19.577], [7.901, 4.65, 16.306], [1.236, 3.352, 14.961], [10.447, 3.984, 17.318], [5.842, 4.17, 17.48], [2.256, 9.245, 11.95], [3.023, 5.556, 13.985], [4.465, 4.481, 14.486], [10.643, 6.221, 15.221], [8.993, 4.173, 20.951], [3.125, 0.5, 12.496], [6.52, 6.161, 19.044], [5.12, 7.929, 17.356], [1.203, 2.466, 19.341], [10.409, 7.914, 19.412], [7.613, 2.959, 17.349], [3.696, 4.181, 20.983], [8.144, 7.156, 16.702], [5.412, 2.619, 10.663], [9.525, 5.711, 16.734], [10.602, 2.232, 16.06], [9.229, 9.505, 19.196], [3.816, 9.31, 18.967], [1.101, 5.057, 13.962], [1.045, 9.56, 15.962]]}, "run_times": ["melt and quench of 2 cells with the learned potential PET-MAD, 64 runs (168 atoms): 2,907 to 5,144 s each on 4 vCPUs (AMD EPYC).", "r²SCAN relaxation, 128 runs (168 atoms): 144 to 926 s each on 16 vCPUs (AMD EPYC, Intel Xeon).", "HSE06 single point, 4 runs (168 atoms): 432 to 620 s each on 16 vCPUs (AMD EPYC)."]}